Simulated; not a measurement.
{"formula": "Co4Ga3Ge", "space_group": "P4/mmm", "property": "electric field gradients and quadrupole couplings", "method": {"name": "r²SCAN", "program": "dft", "known_error": "In our tests on 74 crystals, none a known magnet or with a U, 83 quadrupole couplings lay typically 10% from the measured ones, but small ones can be far off, and in four salts with nearly degenerate d orbitals Fe's Mössbauer splittings were mostly 1.6 to 3 times too large."}, "notes": ["The gradients are for atoms at rest. Vzz is the tensor's principal value of largest size. A coupling is the size of eQVzz/h, for the isotope's tabulated quadrupole moment Q (Stone, IAEA, INDC(NDS)-0833, 2021). A site's number counts its element's sites in the structure's order.", "The remaining notes are on the crystal's structure and ground state.", "r²SCAN puts the magnetic metals Cr, Fe and Co too low in energy beside many of their compounds, so one that has been made can seem unstable, most of all where that element is among its competing phases.", "r²SCAN can give a metal moments that are too large, or that the real one lacks, and can choose the wrong order."], "caution": "Some of these results are doubtful; see the notes after them.", "structure": {"cell": {"a": 2.87, "c": 11.392}, "sites": [["Co", "2g", 0, 0, 0.1241], ["Co", "2g", 0, 0, 0.3782], ["Ga", "1c", 0.5, 0.5, 0], ["Ga", "2h", 0.5, 0.5, 0.2476], ["Ge", "1d", 0.5, 0.5, 0.5]], "relaxed_in": "r²SCAN", "starting_structure": "a calculated one from the Alexandria database"}, "values": {"sites": {"Co1": {"Vzz_1e21_V_per_m2": -1.26, "asymmetry": 0.0, "isotope": "59Co", "quadrupole_coupling_size_MHz": 12.8, "highest_NQR_line_MHz": 2.73}, "Co2": {"Vzz_1e21_V_per_m2": -0.98, "asymmetry": 0.0, "isotope": "59Co", "quadrupole_coupling_size_MHz": 9.93, "highest_NQR_line_MHz": 2.13}, "Ga1": {"Vzz_1e21_V_per_m2": 0.72, "asymmetry": 0.0, "Vzz_axis": "along c", "isotope": "69Ga", "quadrupole_coupling_size_MHz": 3.0, "highest_NQR_line_MHz": 1.5}, "Ga2": {"Vzz_1e21_V_per_m2": 1.49, "asymmetry": 0.0, "Vzz_axis": "along c", "isotope": "69Ga", "quadrupole_coupling_size_MHz": 6.15, "highest_NQR_line_MHz": 3.07}, "Ge": {"Vzz_1e21_V_per_m2": -2.17, "asymmetry": 0.0, "isotope": "73Ge", "quadrupole_coupling_size_MHz": 10.3, "highest_NQR_line_MHz": 1.72}}}, "ground_state": {"method": "r²SCAN", "program": "dft", "energy_above_hull_meV_per_atom": 52, "magnetic_order": "ferrimagnetic", "kind_of_order_is_decided_in_this_method": false}, "notes_on_the_results": {"notes": ["By Löwdin's projections, Ga1's p orbital along the axis of Vzz holds 0.80 electrons, and the two across it 0.82 each on average; Ga2's p orbital along the axis of Vzz holds 0.79 electrons, and the two across it 0.83 each on average. These counts move charge from anions to cations, so they compare only between sites with like neighbours, and to about 0.03 electron. In our tests an imbalance of under 0.2 electron followed the gradient poorly.", "At Co1, Co2 and Ge, a coarser mesh of k-points may change the gradient by up to a quarter, or by 0.04 × 10²¹ V/m² where it is small.", "The gradients are those of the magnetic state, whose order, uneven filling of the orbitals or slight distortion can give a site a gradient or an asymmetry that the structure's symmetry forbids. Where it makes a site's atoms differ, the largest is given. Vzz runs from +0.86 to +1.49 at Ga2, from −1.26 to +0.02 at Co1 and from −0.98 to −0.29 at Co2. An NQR line leaves out the hyperfine field of that order, which would split it.", "The remaining notes are on the crystal's structure and ground state.", "The magnetic order is undecided, since the lowest states are too close to rank with confidence.", "In its magnetic order, a distortion shifts atoms by up to 0.01 Å, which is averaged out in the structure that is given."]}, "run_times": {"this_property": ["r²SCAN single point with electric field gradients, 2 runs (8 atoms, spin-polarised): 71 s (1,936 k-points) and 1.7 min (3,920 k-points) on 16 vCPUs (AMD EPYC).", "r²SCAN single point (8 atoms, 1,152 k-points, spin-polarised): 3.3 min on 4 vCPUs (AMD EPYC).", "Together these used 59 vCPU-minutes."]}}